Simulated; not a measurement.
{"formula": "AlF3", "space_group": "P4/mbm", "property": "Bader charges", "method": {"name": "r²SCAN, with Bader's analysis of the density", "program": "our DFT code", "known_error": "In our tests on over 100 crystals, our DFT code's and VASP's mean charges of an element differed by 0.01 e in the median, and by about 0.3 e at most, in perchlorates, where our DFT code's match a calculation with all the electrons."}, "notes": ["A Bader charge is not an oxidation state: in a salt it's usually smaller, and in an alloy it also counts how the atoms share the space.", "Our own script averages the atoms' charges, and gives any maximum of the density on a bond between two like atoms of a non-metal or metalloid to those atoms.", "The remaining notes are on the crystal's structure and ground state.", "The gap of a halide in r²SCAN is typically 25 to 35% too narrow, by our tests."], "values": {"mean_charges_e": {"Al": 2.66, "F": -0.89}, "mean_basin_volumes_Å3": {"Al": 3.0, "F": 13.9}}, "structure": {"cell": {"a": 11.488, "c": 3.597}, "sites": [["Al", "2c", 0, 0.5, 0.5], ["Al", "8j", 0.0759, 0.208, 0.5], ["F", "2d", 0, 0.5, 0], ["F", "4h", 0.2845, 0.7845, 0.5], ["F", "8i", 0.0773, 0.2085, 0], ["F", "8j", 0.0002, 0.3446, 0.5], ["F", "8j", 0.0671, 0.8588, 0.5]], "relaxed_in": "r²SCAN", "starting_structure": "a calculated one from the Materials Project"}, "ground_state": {"method": "r²SCAN", "program": "our DFT code", "energy_above_hull_meV_per_atom": 15, "magnetic_order": "none"}, "notes_on_the_results": {"notes": ["The basins leave out 6% of the cell, where the density is under 0.001 electrons per bohr³.", "The remaining notes are on the crystal's structure and ground state.", "The crystal lies 15 meV per atom above another structure of this formula, a measured one (COD 1000467) in space group R-3c."]}, "run_times": {"this_property": ["Our DFT code, r²SCAN single point with Bader charges (40 atoms, 108 k-points): 9 s on 16 vCPUs (AMD EPYC)."]}}